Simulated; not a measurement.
{"formula": "AgInTiS3", "space_group": "Cmcm", "property": "band gap", "method": {"name": "HSE06, without phonons or spin–orbit coupling, but for the values that name the coupling", "program": "dft", "known_error": "In our tests on nine compounds of Cu with an early transition metal, HSE06 was usually too wide, by 0.3 eV on average, and in two such oxides of Ag it was within 0.25."}, "notes": ["The change that spin–orbit coupling makes to the gap is from HSE06 made self-consistent with it.", "Coordinates of k are in the reciprocal axes of the conventional cell."], "structure": {"cell": {"a": 3.495, "b": 15.284, "c": 9.709}, "sites": [["Ag", "4c", 0, 0.3066, 0.25], ["In", "4c", 0, 0.6625, 0.25], ["Ti", "4a", 0, 0, 0], ["S", "4c", 0, 0.0356, 0.25], ["S", "8f", 0, 0.3915, 0.0318]], "relaxed_in": "r²SCAN", "starting_structure": "a calculated one from the Open Quantum Materials Database"}, "values": {"band_gap_eV": 0.42, "gap_type": "direct", "valence_top_at": "zone-boundary point k = (0.5, 0.5, 0)", "conduction_bottom_at": "zone-boundary point k = (0.5, 0.5, 0)", "least_direct_gap_eV": 0.42, "band_gap_with_spin_orbit_eV": 0.42, "least_direct_gap_with_spin_orbit_eV": 0.42}, "ground_state": {"method": "r²SCAN", "program": "dft", "energy_above_hull_meV_per_atom": 97, "band_gap_eV": 0.07, "magnetic_order": "none"}, "run_times": {"this_property": ["HSE06 single point with band energies, 6 runs (12 atoms): from 16 s (24 k-points, bands at 7 k-points) to 33 s (81 k-points, bands at 7 k-points) on 16 vCPUs (AMD EPYC), summing to 2.4 min.", "HSE06 single point, 3 runs (12 atoms): from 13 s (24 k-points) to 19 s (81 k-points) on 16 vCPUs (AMD EPYC), summing to 47 s.", "r²SCAN+SOC single point with band energies (12 atoms, 81 k-points, with a search for the band edges over many further k-points): 21 s on 16 vCPUs (AMD EPYC).", "HSE06+SOC single point (12 atoms, 48 k-points): 2.1 min on 16 vCPUs (AMD EPYC).", "HSE06+SOC single point with band energies (12 atoms, 48 k-points, bands at 5 k-points): 2.2 min on 32 vCPUs (AMD EPYC).", "Together these used 2.7 vCPU-hours."]}}